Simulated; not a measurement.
{"formula": "NaSnSbTe3", "space_group": "P3m1", "property": "relaxed structure and formation energy", "method": {"name": "r²SCAN+rVV10", "program": "our DFT code"}, "notes": ["A learned potential took the relaxation's first steps, and DFT finished it. No distortion of lower symmetry was looked for, except any that an order of spins or orbitals brings, so the crystal may be unstable against one.", "The values with spin–orbit coupling rest on a further run, with no atom moved. All the others leave it out. In our tests on six compounds, our DFT code and VASP differed by 0.01 eV per atom on average in the coupling's effect on the formation energy.", "The hull is built from a list of measured and predicted phases of these elements, in the same method. Most of those were relaxed by a learned potential and then loosely by DFT, which in a few left the potential's cell as it was.", "A label such as Te1 counts that element's sites, in the structure's order.", "Our list of phases has no other structure of this formula, so none was compared.", "Its two gaps alone don't show whether spin–orbit coupling has inverted the bands.", "Without spin–orbit coupling, a narrow gap in r²SCAN+rVV10 of a compound of Sb, Te, Hg or Tl can be too wide as well as too narrow.", "With spin–orbit coupling a gap in r²SCAN+rVV10 is usually too narrow, unless the bands are inverted, so it needn't be nearer the real one than the gap without."], "caution": "Some of these results are doubtful; see the notes after them.", "values": {"formation_energy_eV_per_atom": -0.449, "energy_above_hull_meV_per_atom": 0, "cohesive_energy_eV_per_atom": 2.93, "band_gap_eV": 0.58, "gap_is_direct": true, "least_direct_gap_eV": 0.58, "density_g_per_cm3": 5.68, "volume_Å3_per_atom": 31.48, "magnetic_order": "none", "formation_energy_with_spin_orbit_eV_per_atom": -0.439, "band_gap_with_spin_orbit_eV": 0.34, "least_direct_gap_with_spin_orbit_eV": 0.34, "dimensions_of_bonding": 3, "is_polar": true, "nearest_neighbours_Å": {"Sn–Te": 3.05, "Sb–Te": 3.09, "Na–Te": 3.22}, "neighbours": {"Na": "6 Te (3 at 3.22 and 3 at 3.23 Å) [NaTe₆ octahedron, angles 86 to 94°]", "Sn": "6 Te (3 at 3.05 and 3 at 3.30 Å) [SnTe₆ octahedron, angles 84 to 93°]", "Sb": "6 Te at 3.09 Å [SbTe₆ octahedron]", "Te1": "3 Sb at 3.09 Å and 3 Sn at 3.30 Å", "Te2": "3 Sb at 3.09 Å and 3 Na at 3.23 Å", "Te3": "3 Sn at 3.05 Å and 3 Na at 3.22 Å"}, "lowest_mixture_of_other_formulas": [{"formula": "NaSbTe2", "space_group": "R-3m", "share_of_atoms": 0.667, "formation_energy_eV_per_atom": -0.532, "structure_is_from": "the Materials Project"}, {"formula": "SnTe", "space_group": "Fm-3m", "share_of_atoms": 0.333, "formation_energy_eV_per_atom": -0.283, "structure_is_from": "the Materials Project"}], "energy_above_that_mixture_meV_per_atom": 0}, "structure": {"cell": {"a": 4.401, "c": 11.261}, "sites": [["Na", "1a", 0, 0, 0], ["Sn", "1b", "1/3", "2/3", 0.3245], ["Sb", "1c", "2/3", "1/3", 0.6669], ["Te", "1a", 0, 0, 0.5115], ["Te", "1b", "1/3", "2/3", 0.8232], ["Te", "1c", "2/3", "1/3", 0.1755]], "relaxed_in": "r²SCAN+rVV10", "before_relaxation": {"source": "a calculated one, made by putting other elements into a structure from the Materials Project or the Crystallography Open Database and relaxing it with the learned potential PET-OMat", "space_group": "P3m1", "cell": {"a": 4.492, "c": 11.271}, "sites": [["Na", "1a", 0, 0, 0], ["Sn", "1b", "1/3", "2/3", 0.3238], ["Sb", "1c", "2/3", "1/3", 0.6615], ["Te", "1a", 0, 0, 0.5081], ["Te", "1b", "1/3", "2/3", 0.8156], ["Te", "1c", "2/3", "1/3", 0.1755]]}}, "notes_on_the_results": {"notes": ["With a gap as narrow as this crystal's, r²SCAN+rVV10 can put the wrong valley lowest, as it does in Ge.", "Through its 6 Te, Na shares edges with 6 Na, 3 Sn and 3 Sb, and corners with 3 Sn and 3 Sb. Through its 6 Te, Sn shares edges with 3 Na, 6 Sn and 3 Sb, and corners with 3 Na and 3 Sb. Through its 6 Te, Sb shares edges with 3 Na, 3 Sn and 6 Sb, and corners with 3 Na and 3 Sn.", "The formation energy is relative to bcc Na, grey Sn, rhombohedral Sb and trigonal Te.", "No moments survive from a start with parallel spins.", "The band gap is direct, at Γ."], "on_the_method": {"known_error": "On compounds with a large volume per atom in our tests, it missed measured formation enthalpies by 0.06 eV per atom and volumes by 1.7% on average. Its competing phases and elements may have used any of our builds. Put on one zero, their energies agreed within 0.13 meV per atom in nine of ten, but about one magnetic run in fifty ended in another state."}}, "run_times": {"relaxation_and_ground_state": ["The learned potential PET-MAD, first guess at the structure, which DFT may not use (6 atoms): 14 s on 4 vCPUs (Intel Xeon).", "Our DFT code, r²SCAN+rVV10 single point, 2 runs (6 atoms): 5 s (72 k-points) and 7 s (50 k-points, spin-polarised) on 4 vCPUs.", "Our DFT code, r²SCAN+rVV10 relaxation, 2 runs (6 atoms, 6 steps): 12 s (144 k-points) and 19 s (243 k-points) on 4 vCPUs (AMD EPYC 9R45).", "Our DFT code, r²SCAN+rVV10 single point with band energies, 3 runs (6 atoms, 144 k-points): from 6 s (bands at 15 k-points) to 17 s (bands at 69 k-points) on 4 vCPUs, summing to 36 s.", "Our DFT code, r²SCAN+rVV10+SOC single point with band energies (6 atoms, 72 k-points, bands at 11 k-points): 63 s on 4 vCPUs (AMD EPYC 7R43).", "Our DFT code, r²SCAN+rVV10+SOC single point with band energies (6 atoms, 72 k-points, with a search for the band edges over many further k-points): 9 s on 16 vCPUs (AMD EPYC).", "Together these used 13 vCPU-minutes."]}}